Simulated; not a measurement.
{"formula": "Ni3Rh3Pt", "space_group": "R-3", "property": "magnetic ground state among collinear orders", "method": {"name": "r²SCAN", "program": "dft", "known_error": "On metals of V to Ni other than oxides and halides in our tests, it told rightly whether a magnet has a net moment or is an antiferromagnet in 82 of 96, made strong magnets' net moments 14% too large on average, and gave moments to 13 of 22 that have no magnetic order. Its competing phases and elements may have used any of our builds. Put on one zero, their energies agreed within 0.13 meV per atom in nine of ten, but about one magnetic run in fifty ended in another state."}, "notes": ["The moments are spins alone, and a site's is that within a sphere whose radius is about 0.4 of its atom's shortest bond.", "The values with spin–orbit coupling rest on a further run, with no atom moved and the spins started along c. All the others leave it out.", "Moments that are too large can reverse the polarisation's sign, as they do in iron.", "In our tests r²SCAN made most magnetic metals' net moments too large, a few by over half. A weak moment can be several times too large, and even a large one may not be real.", "The magnetic orders were compared without spin–orbit coupling, which is strong on Rh, and can change which is lowest."], "caution": "Some of these results are doubtful; see the notes after them.", "values": {"magnetic_order": "ferromagnetic", "kind_of_order_is_decided_in_this_method": true, "net_moment_μB_per_formula_unit": 5.24, "magnetisation_T": 0.68, "site_moments_μB": {"Ni": 0.97, "Rh": 0.75, "Pt": 0.37}, "spin_polarisation_at_fermi_level_percent": -32, "with_spin_orbit": {"sizes_of_spin_moments_μB": {"Ni": 0.95, "Rh": 0.73, "Pt": 0.35}, "net_spin_moment_μB_per_formula_unit": 5.1}, "without_it_on_the_same_k_points": {"sizes_of_spin_moments_μB": {"Ni": 0.96, "Rh": 0.75, "Pt": 0.37}, "net_spin_moment_μB_per_formula_unit": 5.24}, "list_of_orders": [{"order": "parallel spins", "energy_meV_per_magnetic_atom": 0}, {"order": "spins opposed in none of the Ni–Ni pairs at 2.55 Å, half of the Rh–Rh pairs at 2.66 Å and 1/3 of the Ni–Ni pairs at 2.72 Å (0.3 to 0.6 μB on only 2/3 of the Rh and 0.2 μB on Pt)", "energy_meV_per_magnetic_atom": 33}, {"order": "spins opposed in none of the Ni–Ni pairs at 2.55 Å and all at 2.72 Å (0.1 μB on Rh and no moment on Pt)", "energy_meV_per_magnetic_atom": 40}, {"order": "spins opposed in all of the Ni–Ni pairs at 2.55 Å, all of the Rh–Rh pairs at 2.66 Å and none of the Ni–Ni pairs at 2.72 Å (0.8 μB on Ni, 0.3 μB on Rh and 0.2 μB on Pt)", "energy_meV_per_magnetic_atom": 47}]}, "structure": {"cell": {"a": 6.951, "c": 12.884}, "sites": [["Ni", "18f", 0.0443, 0.2324, 0.4196], ["Rh", "18f", 0.0421, 0.2401, 0.9168], ["Pt", "6c", 0, 0, 0.2562]], "relaxed_in": "r²SCAN", "starting_structure": "a calculated one from the Alexandria database"}, "ground_state": {"method": "r²SCAN", "program": "dft", "energy_above_hull_meV_per_atom": 51}, "notes_on_the_results": {"notes": ["By their coarse meshes of k-points, the list's energies can be several meV off.", "The polarisation is averaged over about 0.1 eV, and is negative since it favours the minority spin.", "This is the lowest state found from 18 collinear starts. The list's distances and energies, per Ni or Rh atom, are from rougher runs with fewer k-points, on the structure relaxed from parallel spins. With the two compared states relaxed and with the full k-points, the best other state lies 33 meV per Ni or Rh atom higher. The list leaves out further states, from +52 up."]}}